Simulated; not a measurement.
{"formula": "LaIr4In6", "space_group": "I-42m", "property": "orbital make-up of the electronic states", "method": {"name": "r²SCAN, with Löwdin's projections of the states", "program": "our DFT code", "known_error": "In our tests on 61 crystals, our DFT code and VASP agreed within 0.05 eV on a centre and 1 point on a share nine times in ten, but another choice of orbitals often changes a share by 10 to 60% of itself, and typically moves a centre by 0.1 eV, or by 0.3 for an early metal's d and 0.7 for a metal's p."}, "notes": ["Our DFT code projects the states on free atoms' orbitals, made orthogonal by Löwdin's method, and our own script averages over energy, so counts and shares are approximate.", "A shell's centre is the mean energy of the middle 80% of its filled states, over all its element's atoms, and its marks are the means around their 10% and 90% points. Its count includes its share of the bonds, so a formally empty shell has one too.", "Energies are from the Fermi level, and states are counted down to −12 eV, or −17 for La 5d, In 5s and In 5p. A shell may have gaps between its marks, so its centre is a mean and needn't be a level. Weight in a distant band can pull a mark far out, and the centre too.", "Densities of states are of both spins, and are converged to about 5%, except beside narrow peaks and in dips. Those at the Fermi level are averaged over about 0.1 eV, so beside a steep edge they take in its tail.", "The rest of the states lies in shells that aren't named, such as most elements' outer s, or in no orbital, as between the atoms. Most metals' empty p shells aren't projected on, so their neighbours' counts and shares take in part of that weight.", "The d shell of La is wide enough to take in part of the neighbours' states, so its weight in the filled states and at the Fermi level can be too high.", "The f shell of La is empty in the free atom, so its count is mixed in from other states, and its weight in the filled states and at the Fermi level depends much on the projection.", "These states are calculated without spin–orbit coupling, which would split In 5p and Ir 5d."], "structure": {"cell": {"a": 6.955, "c": 9.971}, "sites": [["La", "2a", 0, 0, 0], ["Ir", "8i", 0.1758, 0.1758, 0.4259], ["In", "4c", 0, 0.5, 0], ["In", "8i", 0.178, 0.178, 0.7057]], "relaxed_in": "r²SCAN", "starting_structure": "a calculated one from the Alexandria database"}, "values": {"filled_shells": {"La 5d": {"electrons_per_atom": 2.1, "centre_eV": -2.33, "lower_mark_eV": -5.9, "upper_mark_eV": -0.4}, "La 4f": {"electrons_per_atom": 0.2, "centre_eV": -1.3, "lower_mark_eV": -3.6, "upper_mark_eV": -0.2}, "Ir 5d": {"electrons_per_atom": 8.1, "centre_eV": -2.17, "lower_mark_eV": -4.3, "upper_mark_eV": -0.7}, "In 5s": {"electrons_per_atom": 1.2, "centre_eV": -5.43, "lower_mark_eV": -7.9, "upper_mark_eV": -1.7}, "In 5p": {"electrons_per_atom": 1.9, "centre_eV": -3.0, "lower_mark_eV": -6.9, "upper_mark_eV": -0.4}}, "states_at_the_fermi_level_per_eV_per_atom": 0.58, "mean_states_per_eV_per_atom_in_ranges_from_the_fermi_level": {"−1.5 to 0 eV": 1.03, "−0.3 to 0 eV": 0.71, "0 to 0.3 eV": 0.55, "0 to 1.5 eV": 0.29}, "shares_at_the_fermi_level_percent": {"In 5p": 47, "Ir 5d": 34, "La 5d": 8, "In 5s": 4, "La 4f": 2, "the rest": 5}, "states_at_the_fermi_level_per_eV_per_atom_of_its_element": {"La 5d": 0.52, "La 4f": 0.11, "Ir 5d": 0.54, "In 5s": 0.047, "In 5p": 0.5}}, "ground_state": {"method": "r²SCAN", "program": "our DFT code", "energy_above_hull_meV_per_atom": 34, "magnetic_order": "none"}, "notes_on_the_results": {"notes": ["Within 1.5 eV of the Fermi level the density of states, per eV and atom and averaged over about 0.1 eV, is highest (1.77) at −1.20 eV. It stays above half of that from −2.33 to −0.68 eV, which reaches beyond those 1.5 eV. Within 1.5 eV of the Fermi level it is lowest (0.056) at +0.70 eV."]}, "run_times": {"this_property": ["Our DFT code, r²SCAN single point with density of states (11 atoms, 7×7×7 k-mesh, 13×13×13 k-mesh for the density of states): 54 s on 16 vCPUs (Intel Xeon)."]}}